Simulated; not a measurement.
{"what": "The least recoil energy that knocks Si off a surface, as in sputtering and in the ion step of plasma atomic layer etching", "surface": "bare Si₀.₅Ge₀.₅(100), with buckled dimers (p(2×2))", "kick": "It's given to the Si atom, along the outward normal.", "series": "Other records change the material, its ending, the modifier, its coverage, the kicked atoms or the angle.", "method": "Born–Oppenheimer molecular dynamics in plane-wave PAW DFT, with r²SCAN in VASP, a cutoff of 400 eV and no dipole correction. It has a shifted 2×2 mesh, Gaussian smearing of 0.08 eV, whose free energy it follows, and the PAW files Ge, H and Si.", "search": "The kicked atoms are given one common velocity, and the rest start still, at 0 K. Velocity Verlet moves them on VASP's forces, with no thermostat and a time step that keeps each move under about 0.1 Å. As bonds stretch, the electrons are solved again from spin-polarised starts, and a lower state is taken. A trial near the threshold then goes back to about where that state became the lower. The energy that it still gains is added to the outward motion of the kicked atoms and their ligands. A trial ends once the leading atom has turned back, or has come clear, with whatever it carries, by 2.5 Å more than the covalent radii's sum and at least 4 Å, or by 0.8 Å less once it's over the whole slab and pulled by under 0.2 eV/Å. One that does neither in 1.6 ps or 700 steps, or that nears the slab's next image, counts as not leaving. One that is clear counts as leaving if it has energy to spare. That is its kinetic energy along the normal, less the binding that remains and the numerical drift of the total energy, of which a hot molecule, or one with atoms that weren't kicked, is charged only its rise's share. The binding comes from the slab and the fragment calculated apart, each neutral and as it stands. Kicks are tried until one that takes it off and one that doesn't lie within 6%. That assumes that a stronger kick never does less, which can fail where the atom runs into others or can take them with it. Where that seemed likely, a weaker kick was tried too.", "limits": "This is one site and one direction, and counts only the first flight. What leaves is taken to be neutral, and the electrons stay in their lowest state that was found. Their total spin is free to change, which a real flight may be too quick for, and would then cost more. There are no vibrations, which would spread the threshold, and no spin–orbit coupling, which would lower it for a heavy open-shell atom. It isn't the ion energy at which sputtering begins, since an ion passes on only part of its energy, and that has to be turned outwards.", "check_against_measurements": "Three thresholds in r²SCAN were checked against electron-beam damage. A threshold's largest part is the energy to free an atom, which was checked by 24 elements' cohesive energies, without zero-point or spin–orbit terms. In r²SCAN those are a mean of 0.36 eV (6%) off, and the differences between elements 0.51 eV (25%), of which 94% have the right sign. The three thresholds meet the marks that were set beforehand, and those differences miss theirs, of 20%. Neither check has a surface of this sort, so it's unchecked.", "slab": "Ge₂₈H₁₆Si₂₈, over 122 Å². The slab was cut from the bulk crystal, with 7 atomic layers and an H-capped back. The lowest 2 layers and their H are held. The alloy is one random arrangement, with each layer half Ge and every dimer Si–Ge, whereas Ge gathers at a real face. Its lattice is r²SCAN+rVV10's, from our DFT code. Its free atoms were relaxed in r²SCAN in VASP, to a largest force of 0.04 eV/Å.", "threshold_in_r²SCAN": {"eV": 6.22, "between_eV": [6.058, 6.391], "found": "as the middle of those two kicks, to within 2.7%", "the_Si_leaves_just_above_it_as": "Si", "ratio_to_the_frozen_removal_energy": 1.05}, "the_kicked_atoms": {"about": "In r²SCAN, before the kick. Bonds are judged by distance, up to 1.25 times the covalent radii's sum, but none is counted between a compound's cations, and only one for an H on a non-metal. Bader's charges scatter by about 0.1 e between like atoms, and divide a bond between the host's own atoms unreliably.", "kicked_mass_Da": 28.1, "depth_of_the_Si_under_the_highest_atom_Å": 0.88, "bonds_to_the_rest_Å": {"Si–Ge": [2.35, 2.38, 2.45]}, "Bader_charges_e": {"the_kicked_Si": 0.23, "mean_of_the_atoms_that_hold_it": {"Ge": -0.16}}, "the_slab's_gap_on_these_k_points_eV": 0.58}, "frozen_removal_energy": {"about": "The energy to take the kicked atoms far away with every atom frozen, theirs and the slab's, as single points on the r²SCAN structure. The slab and the free atoms are each neutral, and each the lowest that a few starting spins led to. The other methods start from r²SCAN's electronic states, and only rVV10 has long-range dispersion. Nothing relaxes, so it's more than a desorption energy.", "eV": {"r²SCAN": 5.94, "r²SCAN+rVV10": 6.1, "PBEsol": 6.21, "RPBE": 5.18, "HSE06": 6.0}, "the_methods": "agree that it costs energy", "spread_eV": 1.02, "spread_%_of_r²SCAN's": 17.2, "moments_in_r²SCAN_μB": {"free Si": 2, "the slab that is left": 0.0}}, "trials_in_r²SCAN": [{"kick_eV": 6.058, "outcome": "the Si turned back", "after_fs": 183, "steps_calculated": 68, "highest_rise_Å": 3.91, "gained_by_changes_of_spin_state_eV": 0.17, "drift_of_the_total_energy_%_of_the_kick": -0.2}, {"kick_eV": 6.391, "outcome": "Si leaves", "after_fs": 172, "steps_calculated": 72, "highest_rise_Å": 4.79, "kinetic_energy_along_the_normal_eV": 0.16, "binding_that_remains_eV": 0.12, "spare_eV": 0.07, "gained_by_changes_of_spin_state_eV": 0.04, "drift_of_the_total_energy_%_of_the_kick": -0.4}, {"kick_eV": 8.62, "outcome": "Si leaves", "after_fs": 80, "steps_calculated": 50, "highest_rise_Å": 4.46, "kinetic_energy_along_the_normal_eV": 2.59, "binding_that_remains_eV": 0.12, "spare_eV": 2.51, "gained_by_changes_of_spin_state_eV": 0.17, "drift_of_the_total_energy_%_of_the_kick": -0.5}], "the_slowest_flight_that_left": {"about": "In r²SCAN, after the kick of 6.391 eV. The rise, the kinetic energy and the pull are along the normal, for the centre of mass of the kicked atoms with any ligands that hung on them, less any that have broken away. Their moment is that within the PAW spheres, which hold only part of it.", "columns": ["fs", "rise_Å", "kinetic_energy_eV", "the_cell's_potential_energy_eV", "pull_back_eV_per_Å", "moment_μB"], "rows": [[8.21, 0.53, 5.72, 0.66, 2.31, 0.0], [17.22, 1.07, 4.58, 1.7, 2.05, 0.22], [25.4, 1.51, 4.0, 2.14, 1.36, 0.02], [36.09, 2.04, 2.99, 3.11, 2.35, 0.02], [49.08, 2.56, 1.84, 4.29, 1.96, 0.31], [66.27, 3.08, 1.0, 5.12, 1.2, 0.46], [85.05, 3.51, 0.61, 5.5, 0.63, 0.52], [112.87, 4.02, 0.38, 5.65, 0.36, 0.55], [148.64, 4.52, 0.22, 5.73, 0.26, 0.56]], "hardest_pull_eV_per_Å": 2.62, "at_a_rise_of_Å": 0.71, "as_Si_comes_clear": {"angle_from_the_normal_deg": 37, "kinetic_energy_of_its_sideways_motion_eV": 0.09, "kinetic_energy_of_the_slab_eV": 0.36, "largest_move_of_an_atom_of_the_slab_Å": 0.58}}, "least_energy_of_a_particle_that_could_give_the_kick": {"about": "By the kinematics of one elastic head-on collision, from the r²SCAN threshold. They hold only for one direct hit from behind the atom, as by an electron that has crossed a thin foil, and aren't thresholds for a plasma's ions.", "an_ion_eV": {"He": 14.3, "Ne": 6.4, "Ar": 6.42, "Kr": 8.28, "Xe": 10.7}, "an_electron_keV": 74.3}, "tests_of_the_method": {"The frozen removal energy in r²SCAN on a Γ-centred 3×3 mesh": {"eV": 5.92, "difference_eV": -0.03, "difference_%": -0.5}, "The frozen removal energy in r²SCAN with harder or semicore PAW files at 600 eV": {"eV": 5.97, "difference_eV": 0.03, "difference_%": 0.5}}, "structure": {"about": "In Å, with atoms counted from 0.", "cell": [[11.067, 0.0, 0.0], [0.0, 11.067, 0.0], [0.0, 0.0, 23.5]], "symbols": ["Si", "Si", "Ge", "Si", "Ge", "Si", "Ge", "Ge", "Ge", "Si", "Ge", "Si", "Si", "Si", "Ge", "Ge", "Si", "Ge", "Ge", "Si", "Ge", "Si", "Si", "Ge", "Si", "Ge", "Si", "Ge", "Si", "Ge", "Ge", "Si", "Ge", "Si", "Si", "Ge", "Si", "Ge", "Ge", "Si", "Ge", "Si", "Si", "Ge", "Ge", "Ge", "Si", "Si", "Si", "Ge", "Si", "Ge", "Si", "Ge", "Si", "Ge", "H", "H", "H", "H", "H", "H", "H", "H", "H", "H", "H", "H", "H", "H", "H", "H"], "positions": [[8.3, 5.533, 2.959], [0.0, 8.3, 2.959], [8.3, 0.0, 2.959], [0.0, 2.767, 2.959], [2.767, 5.533, 2.959], [5.533, 8.3, 2.959], [2.767, 0.0, 2.959], [5.533, 2.767, 2.959], [9.683, 4.15, 4.343], [1.383, 6.917, 4.343], [9.683, 9.683, 4.343], [1.383, 1.383, 4.343], [4.15, 4.15, 4.343], [6.917, 6.917, 4.343], [4.15, 9.683, 4.343], [6.917, 1.383, 4.343], [0.046, 5.525, 5.701], [2.772, 8.252, 5.74], [0.008, 0.031, 5.764], [2.709, 2.831, 5.668], [5.546, 5.516, 5.723], [8.239, 8.325, 5.682], [5.539, 11.062, 5.717], [8.35, 2.715, 5.787], [1.349, 4.144, 7.134], [4.185, 6.901, 7.229], [1.42, 9.68, 7.05], [4.092, 1.407, 6.981], [6.957, 4.139, 7.059], [9.64, 6.915, 6.971], [6.889, 9.685, 7.175], [9.735, 1.38, 7.242], [2.728, 5.491, 8.624], [5.54, 8.308, 8.645], [2.763, 11.052, 8.359], [5.539, 2.772, 8.406], [8.274, 5.542, 8.354], [11.055, 8.318, 8.389], [8.348, 11.049, 8.654], [0.043, 2.764, 8.575], [4.063, 3.987, 10.046], [7.016, 6.879, 9.853], [4.064, 9.745, 9.845], [6.992, 1.523, 10.035], [9.617, 4.204, 9.869], [1.455, 7.081, 10.019], [9.643, 9.507, 9.99], [1.479, 1.324, 9.836], [6.188, 4.841, 10.642], [8.656, 7.818, 11.494], [4.861, 0.705, 10.642], [7.906, 3.323, 11.544], [10.392, 6.308, 10.661], [2.402, 8.883, 11.497], [0.643, 10.357, 10.606], [3.112, 2.185, 11.531], [7.483, 4.721, 2.046], [9.133, 6.326, 2.044], [0.831, 9.102, 2.049], [10.237, 7.505, 2.044], [7.467, 10.225, 2.018], [9.121, 0.841, 2.006], [10.257, 1.954, 2.036], [0.807, 3.582, 2.037], [3.584, 6.371, 2.0], [1.93, 4.685, 2.029], [6.342, 9.119, 2.042], [4.724, 7.488, 2.036], [1.928, 10.234, 2.017], [3.598, 0.842, 2.015], [6.372, 3.599, 2.017], [4.704, 1.916, 2.021]], "held_atoms": [0, 1, 2, 3, 4, 5, 6, 7, 8, 9, 10, 11, 12, 13, 14, 15, 56, 57, 58, 59, 60, 61, 62, 63, 64, 65, 66, 67, 68, 69, 70, 71], "kicked_atoms": [52], "direction_of_the_kick": [0, 0, 1], "moves_of_over_0.2_Å_by_the_end_of_the_trial_at_6.391_eV": {"Si 36": [0.11, 0.06, 0.18], "Si 42": [-0.13, -0.09, 0.12], "Ge 44": [0.25, 0.28, 0.26], "Ge 45": [-0.45, -0.32, 0.19], "Ge 49": [0.34, -0.24, 0.0], "Ge 51": [0.02, -0.01, 0.21], "Si 52": [-0.3, 0.01, 4.79], "Ge 53": [-0.16, -0.17, 0.17]}}, "run_times": ["r²SCAN relaxation in VASP (72 atoms): 270 s on 32 vCPUs (AMD EPYC).", "single point in VASP (r²SCAN), 8 runs (71 to 72 atoms): 48 to 2,277 s each on 32 vCPUs (AMD EPYC, Intel Xeon).", "single points of a free atom or molecule in VASP, in several spin states (r²SCAN), 2 runs (1 atoms): 33 to 129 s each on 16 vCPUs (AMD EPYC).", "a leg of a r²SCAN trajectory in VASP, 6 runs (72 atoms): 3,089 to 4,912 s each on 32 vCPUs (AMD EPYC, Intel Xeon).", "single points in VASP (r²SCAN, r²SCAN+rVV10, PBEsol, RPBE), 2 runs (71 to 72 atoms): 174 to 320 s each on 32 vCPUs (AMD EPYC).", "single points of a free atom or molecule in VASP, in several spin states (r²SCAN, r²SCAN+rVV10, PBEsol, RPBE) (1 atoms): 51 s on 16 vCPUs (AMD EPYC).", "r²SCAN single point in VASP, with Bader's charges by critic2 (72 atoms): 80 s on 32 vCPUs (AMD EPYC).", "single points in VASP (r²SCAN, HSE06), 2 runs (71 to 72 atoms): 819 to 1,349 s each on 32 vCPUs (AMD EPYC).", "single points of a free atom or molecule in VASP, in several spin states (r²SCAN, HSE06) (1 atoms): 46 s on 16 vCPUs (AMD EPYC)."]}